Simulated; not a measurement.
{"formula": "Ba8Bi4H2O", "space_group": "I4/mmm", "property": "refractive index and optical absorption", "method": {"name": "r²SCAN with spin–orbit coupling, by independent particles, with the shift that would give HSE06's gap without the coupling, and without excitons, local fields or phonons", "program": "dft", "known_error": "In our tests it missed 15 measured gaps of compounds of Tl, Pb or Bi by 0.4 eV on average, mostly too low, and eight refractive indices were 4% too high."}, "notes": ["Each transition is smeared by 0.1 eV, which limits how well an onset is placed.", "The remaining notes are on the crystal's structure and ground state.", "The ground state's two gaps alone don't show whether spin–orbit coupling has inverted the bands.", "Without spin–orbit coupling, the gap in r²SCAN+rVV10 of a compound of Pb, Bi or Po can be far wider than the real one, as it is in PbTe and Bi₂Te₃.", "With spin–orbit coupling a gap in r²SCAN+rVV10 is usually too narrow, unless the bands are inverted, so it needn't be nearer the real one than the gap without."], "values": {"refractive_index_at_long_wavelengths": 3.12, "electronic_permittivity": 9.72, "refractive_index_at_589_nm": 3.63, "refractive_index_at_589_nm_by_polarisation": {"across c": 3.53, "along c": 3.81}, "birefringence_at_long_wavelengths": 0.142, "birefringence_at_589_nm": 0.284, "abbe_number": null, "onset_of_direct_absorption_at_1_per_μm_eV": 0.65, "onset_above_band_gap_eV": 0.12, "onset_of_direct_absorption_at_10_per_μm_eV": 1.74, "direct_absorption_at_589_nm_per_μm": 24, "efficiency_of_an_ideal_solar_cell_0.5_μm_thick_by_direct_absorption_percent": 14.6}, "structure": {"cell": {"a": 5.225, "c": 38.235}, "sites": [["Ba", "4c", 0, 0.5, 0], ["Ba", "4d", 0, 0.5, 0.25], ["Ba", "4e", 0, 0, 0.084], ["Ba", "4e", 0, 0, 0.3403], ["Bi", "4e", 0, 0, 0.1795], ["Bi", "4e", 0, 0, 0.4328], ["O", "2a", 0, 0, 0], ["H", "4e", 0, 0, 0.271]], "relaxed_in": "r²SCAN+rVV10", "starting_structure": "a calculated one from the Materials Project"}, "ground_state": {"method": "r²SCAN+rVV10", "program": "dft", "energy_above_hull_meV_per_atom": 6, "magnetic_order": "none"}, "notes_on_the_results": {"notes": ["Every transition is moved up by 0.17 eV, which without the coupling would make the least direct gap 1.04 eV, as in HSE06. The coupling narrows r²SCAN's least direct gap by 0.51 eV, to 0.36 eV, which the shift makes 0.53 eV. It narrows r²SCAN's band gap by 0.51 eV, and the same change turns the 1.04 eV in HSE06 into 0.53 eV.", "Some polarisation reaches 1 per μm at 0.59 eV, and at 1.18 eV all of them do, a spread of 0.59 eV. By axis, it is first reached at 0.59 eV across c and 1.18 eV along c.", "Up to 8 eV, the mean ε₂, smoothed, has a peak of 9.8 at 2.5 eV.", "Light of 589 nm lies above the direct gap, so the index there is the real part of a complex one, which we haven't tested and which can change fast with the wavelength. The mean index doesn't rise from 656 nm to 486, where it is 3.66 and 3.11, so it has no Abbe number.", "Sunlight (AM1.5G) offers 65.8 mA/cm² above the band gap of 0.53 eV, of which a film 500 nm thick on a mirror, with no reflection at its front, absorbs 59.6. With only the radiative loss of a perfect absorber with that gap, a film's efficiency would be 14.6%.", "Without the coupling, by the same functional and shift, absorption would reach 1 per μm at 1.10 eV, which is 0.06 eV above its band gap of 1.04 eV; the spread between polarisations would be 0.54 eV; at 589 nm the absorption would be 15 per μm and the index 3.74; a film's efficiency would be 29.7%."]}, "run_times": {"this_property": ["r²SCAN single point, 2 runs (15 atoms): 10 s (25 k-points) and 22 s (81 k-points) on 4 vCPUs (AMD EPYC).", "r²SCAN single point with band energies (15 atoms, 49 k-points, bands at 33 k-points): 9 s on 16 vCPUs (AMD EPYC).", "r²SCAN single point with band energies, 3 runs (15 atoms, 49 k-points): from 15 s (bands at 4 k-points) to 17 s (bands at 6 k-points) on 4 vCPUs (AMD EPYC), summing to 48 s.", "HSE06 single point with band energies (15 atoms, 25 k-points, bands at 3 k-points): 38 s on 16 vCPUs (AMD EPYC).", "r²SCAN+SOC single point with band energies (15 atoms, 25 k-points, with a search for the band edges over many further k-points): 27 s on 16 vCPUs (AMD EPYC).", "r²SCAN+SOC ground state and band symmetries (15 atoms, 6×6×6 k-mesh): 2.4 min on 16 vCPUs (AMD EPYC).", "r²SCAN+SOC single point with independent-particle optics (15 atoms, 81 k-points, 2,187-point k-mesh for the optics, 258 empty bands): 77 min on 32 vCPUs (AMD EPYC).", "r²SCAN single point with independent-particle optics (15 atoms, 81 k-points, 2,187-point k-mesh for the optics, 129 empty bands): 5.6 min on 16 vCPUs (AMD EPYC).", "r²SCAN single point with independent-particle optics (15 atoms, 81 k-points, 129 empty bands): 27 min on 4 vCPUs (AMD EPYC).", "Together these used 46 vCPU-hours."]}}